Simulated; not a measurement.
{"formula": "WPt6Cu5", "space_group": "Cmmm", "property": "Bader charges", "method": {"name": "r²SCAN, with Bader's analysis of the density", "program": "our DFT code", "known_error": "In our tests on over 100 crystals, our DFT code's and VASP's mean charges of an element differed by 0.01 e in the median, and by about 0.3 e at most, in perchlorates, where our DFT code's match a calculation with all the electrons."}, "notes": ["Sites are numbered by element in the order of the structure's list, and are given only where an element's atoms differ by 0.05 e or more.", "A Bader charge is not an oxidation state: in a salt it's usually smaller, and in an alloy it also counts how the atoms share the space.", "Our own script averages the atoms' charges, and gives any maximum of the density on a bond between two like atoms of a non-metal or metalloid to those atoms.", "Electrons between the atoms, as in an electride, count as an atom's unless the density has a maximum there.", "The values leave out spin–orbit coupling."], "values": {"mean_charges_e": {"W": 1.42, "Pt": -0.53, "Cu": 0.35}, "charges_of_unlike_sites_e": {"Pt1": -0.57, "Pt2": -0.51}, "mean_basin_volumes_Å3": {"W": 12.3, "Pt": 17.0, "Cu": 10.3}}, "structure": {"cell": {"a": 3.91, "b": 11.73, "c": 7.23}, "sites": [["W", "2a", 0, 0, 0], ["Pt", "4l", 0, 0.5, 0.2454], ["Pt", "8n", 0, 0.1665, 0.2504], ["Cu", "2d", 0, 0, 0.5], ["Cu", "4i", 0, 0.3327, 0], ["Cu", "4j", 0, 0.3353, 0.5]], "relaxed_in": "r²SCAN", "starting_structure": "a calculated one from the Alexandria database"}, "ground_state": {"method": "r²SCAN", "program": "our DFT code", "energy_above_hull_meV_per_atom": 10, "magnetic_order": "none"}, "run_times": {"this_property": ["Our DFT code, r²SCAN single point with Bader charges (12 atoms, 540 k-points): 59 s on 4 vCPUs (AMD EPYC)."]}}